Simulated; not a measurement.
{"formula": "TlNiPtO4", "space_group": "Imma", "property": "relaxed structure and formation energy", "method": {"name": "r²SCAN+U (U = 2.4 eV on Ni)", "program": "dft", "known_error": "On oxides and halides with a U in our tests, it missed measured formation enthalpies by 0.03 eV per atom and volumes by 1% on average. Its competing phases and elements may have used any of our builds. Put on one zero, their energies agreed within 0.13 meV per atom in nine of ten, but about one magnetic run in fifty ended in another state."}, "notes": ["A learned potential took the relaxation's first steps, and DFT finished it. No distortion of lower symmetry was looked for, except any that an order of spins or orbitals brings, so the crystal may be unstable against one.", "The values with spin–orbit coupling rest on a further run, with no atom moved and the spins started along c. All the others leave it out.", "The hull is built from a list of measured and predicted phases of these elements, in the same method. Most of those were relaxed by a learned potential and then loosely by DFT, which in a few left the potential's cell as it was.", "The energies of the metals with a U, and of O₂, F₂ and Cl₂, each have a shift that is fitted to measured formation enthalpies.", "The states at the Fermi level are averaged over about 0.1 eV.", "A label such as O1 counts that element's sites, in the structure's order.", "The formation energy is relative to hcp Tl, Ni's fitted energy, fcc Pt and O₂'s fitted energy.", "Our list of phases has no other structure of this formula, so none was compared.", "r²SCAN+U can choose the wrong magnetic order, or give one to a crystal that really has none."], "caution": "Some of these results are doubtful; see the notes after them.", "values": {"formation_energy_eV_per_atom": -0.874, "energy_above_hull_meV_per_atom": 126, "band_gap_eV": 0.0, "states_at_fermi_level_per_eV_per_atom": 0.24, "unenhanced_sommerfeld_coefficient_mJ_per_K2_per_mol_of_atoms": 0.56, "density_g_per_cm3": 9.57, "volume_Å3_per_atom": 12.94, "magnetic_order": "ferromagnetic", "kind_of_order_is_decided_in_this_method": true, "net_moment_μB_per_formula_unit": 1.44, "formation_energy_with_spin_orbit_eV_per_atom": -0.87, "band_gap_with_spin_orbit_eV": 0.0, "states_at_fermi_level_with_spin_orbit_per_eV_per_atom": 0.23, "dimensions_of_bonding": 3, "is_polar": false, "nearest_neighbours_Å": {"Pt–O": 2.04, "Ni–O": 2.09, "Tl–O": 2.24}, "neighbours": {"Tl": "4 O (2 at 2.24 and 2 at 2.33 Å) [TlO₄ tetrahedron]", "Ni": "6 O (4 at 2.09 and 2 at 2.12 Å) [NiO₆ octahedron, angles 77 to 103°]", "Pt": "6 O at 2.04 Å [PtO₆ octahedron, angles 78 to 102°]", "O1": "2 Pt at 2.04 Å, 1 Ni at 2.12 Å and 1 Tl at 2.33 Å", "O2": "1 Pt at 2.04 Å, 2 Ni at 2.09 Å and 1 Tl at 2.24 Å"}, "shortest_distances_of_other_pairs_Å": {"Pt–Pt": 3.16, "Ni–Pt": 3.18, "Ni–Ni": 3.19, "Tl–Pt": 3.66, "Tl–Ni": 3.7, "Tl–Tl": 3.84}, "lowest_mixture_of_other_formulas": [{"formula": "Tl2Pt2O7", "space_group": "Fd-3m", "share_of_atoms": 0.571, "formation_energy_eV_per_atom": -0.946, "structure_is_from": "the Materials Project"}, {"formula": "NiO", "space_group": "Fm-3m", "share_of_atoms": 0.286, "formation_energy_eV_per_atom": -1.234, "structure_is_from": "the Materials Project"}, {"formula": "TlPt3O4", "space_group": "Fm-3m", "share_of_atoms": 0.104, "formation_energy_eV_per_atom": -0.754, "structure_is_from": "the Materials Project"}, {"formula": "Tl2O", "space_group": "R-3m", "share_of_atoms": 0.039, "formation_energy_eV_per_atom": -0.713, "structure_is_from": "the Materials Project"}], "energy_above_that_mixture_meV_per_atom": 126}, "structure": {"cell": {"a": 6.323, "b": 6.387, "c": 8.973}, "sites": [["Tl", "4e", 0, 0.25, 0.6184], ["Ni", "4a", 0, 0, 0], ["Pt", "4c", 0.25, 0.25, 0.25], ["O", "8h", 0, 0.049, 0.2333], ["O", "8i", 0.2101, 0.25, 0.0247]], "relaxed_in": "r²SCAN+U (U = 2.4 eV on Ni)", "before_relaxation": {"source": "a calculated one from the Alexandria database", "space_group": "Imma", "cell": {"a": 6.411, "b": 6.457, "c": 9.087}, "sites": [["Tl", "4e", 0, 0.25, 0.6168], ["Ni", "4a", 0, 0, 0], ["Pt", "4c", 0.25, 0.25, 0.25], ["O", "8h", 0, 0.0482, 0.2339], ["O", "8i", 0.209, 0.25, 0.0249]]}}, "notes_on_the_results": {"notes": ["Through its 4 O, Tl shares corners with 6 Ni and 6 Pt. Through its 6 O, Ni shares edges with 2 Ni and 4 Pt, and corners with 6 Tl. Through its 6 O, Pt shares edges with 4 Ni and 2 Pt, and corners with 6 Tl.", "Occupations of the d shells' natural orbitals, out of 1 for each spin, with U = 2.4 eV on Ni: Ni, majority 1.00 × 2, 0.99 × 3 and minority 1.00 × 2, 0.99, 0.16, 0.13.", "The electrons with a U may settle in several states, and this is the lowest that a search found in this cell.", "Its electrons could fill whole bands, but these overlap the next by at least 0.82 eV.", "The crystal comes out as a metal with its U, which suits insulators: a U favours moments, and an order of charges or orbitals that would open a gap can be missed."]}, "run_times": {"relaxation_and_ground_state": ["The learned potential PET-OMat, first guess at the structure, which DFT may not use (14 atoms): 8 s on 4 vCPUs (AMD EPYC).", "r²SCAN+U single point, 7 runs (14 atoms): from 12 s (144 k-points, light settings) to 55 s (144 k-points, spin-polarised, light settings) on 4 vCPUs (Intel Xeon), summing to 3.5 min.", "r²SCAN+U single point, 16 runs (spin-polarised): from 9 s (14 atoms, 144 k-points, light settings) to 3.9 min (56 atoms, 128 k-points) on 16 vCPUs (Intel Xeon), summing to 13 min.", "r²SCAN+U search for the lowest filling of the orbitals, 2 runs (14 atoms, 16 k-points, spin-polarised, light settings): 30 to 62 s each on 4 vCPUs (Intel Xeon).", "r²SCAN+U relaxation, 2 runs (spin-polarised): 28 s (14 atoms, 200 k-points, 6 steps) and 2.3 min (28 atoms, 256 k-points, 5 steps) on 16 vCPUs (Intel Xeon).", "r²SCAN+U single point with band energies (14 atoms, 8×8×8 k-mesh, bands at 195 k-points, spin-polarised): 38 s on 16 vCPUs (Intel Xeon).", "r²SCAN+U single point with density of states (14 atoms, 5×5×5 k-mesh, 10×10×10 k-mesh for the density of states, spin-polarised): 25 s on 16 vCPUs (Intel Xeon).", "r²SCAN+U+SOC single point with density of states (14 atoms, 5×5×5 k-mesh, 10×10×10 k-mesh for the density of states): 72 s on 16 vCPUs (Intel Xeon).", "Together these used 5.1 vCPU-hours."]}}